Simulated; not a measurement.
{"formula": "ErMg", "space_group": "Pm-3m", "property": "plasma frequency and Fermi velocity", "method": {"name": "r²SCAN", "program": "Our DFT code and BoltzTraP2 26.3.1", "known_error": "In our tests on 28 metals, its plasma frequencies missed the measured ones by 13% in the median and were mostly too high, most of all in the magnets Fe and FeSn, at 1.7 and 2.6 times the measured."}, "notes": ["BoltzTraP2 interpolated the bands from 146 irreducible k-points. The sums over the Fermi surface are at 300 K, without spin–orbit coupling. The plasma frequency is Drude's, unscreened. All electrons are taken to have one mean free path λ, which isn't calculated. Correlations that make electrons heavier are left out.", "The remaining notes are on the crystal's structure and ground state.", "Er is calculated as trivalent, with its 4f electrons held in the core, so their moment and levels are left out. Its PAW file is pslibrary's, regenerated with an added f projector that was set by agreement with VASP."], "caution": "The crystal's structure or ground state is in some doubt; see the notes after the results.", "structure": {"cell": {"a": 3.762}, "sites": [["Er", "1a", 0, 0, 0], ["Mg", "1b", 0.5, 0.5, 0.5]], "relaxed_in": "r²SCAN", "starting_structure": "a measured one from the Crystallography Open Database"}, "values": {"plasma_frequency_eV": 4.49, "rms_fermi_velocity_1e5_m_per_s": 4.26, "resistivity_times_mean_free_path_1e-16_ohm_m2": 11.3}, "ground_state": {"method": "r²SCAN", "program": "our DFT code", "energy_above_hull_meV_per_atom": 0, "magnetic_order_without_4f_moments": "none"}, "notes_on_the_results": {"notes": ["On their own k-mesh, these sums have 1.13 states per eV and atom at the Fermi level.", "The remaining notes are on the crystal's structure and ground state.", "Learned potentials relaxed some other structures of this formula and put them higher, and DFT didn't calculate them, so one may still be lower."]}, "run_times": {"this_property": ["Our DFT code, r²SCAN single point with band energies, 3 runs (2 atoms, 864 k-points): from 5 s (bands at 60 k-points) to 8 s (bands at 320 k-points) on 4 vCPUs (AMD EPYC), summing to 19 s.", "BoltzTraP2, band interpolation and Boltzmann transport, 2 runs (2 atoms, 3 bands): 4 s (60 irreducible k-points) and 5 s (146 irreducible k-points) on 4 vCPUs (Intel Xeon).", "Together these used 1.9 vCPU-minutes."]}}